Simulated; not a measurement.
{"formula": "Ba2CuO3", "space_group": "Immm", "property": "effective masses", "method": {"name": "r²SCAN without spin–orbit coupling or phonons, as the bare bands' conductivity masses, averaged over each edge's carriers at 300 K", "program": "The DFT code and BoltzTraP2 26.3.1", "known_error": "We have no test on magnets, whose masses depend strongly on the functional."}, "notes": ["A carrier's mass is the harmonic mean over directions.", "The distance to the next band is the least at one k-point, among the states within 0.1 eV of the edge.", "The moments are held in their order, which a real crystal may have lost at 300 K. Another order, even of nearly the same energy, can halve or double a heavy mass.", "Values are capped at 50 mₑ. A heavier mass is only rough, and the interpolation's noise can make it far too light.", "The remaining notes are on the crystal's structure and ground state.", "r²SCAN can choose the wrong magnetic order, or give one to a crystal that really has none."], "caution": "Some of these results are doubtful; see the notes after them.", "structure": {"cell": {"a": 3.802, "b": 4.105, "c": 13.09}, "sites": [["Ba", "4i", 0, 0, 0.3544], ["Cu", "2a", 0, 0, 0], ["O", "2d", 0.5, 0, 0.5], ["O", "4i", 0, 0, 0.1469]], "relaxed_in": "r²SCAN", "starting_structure": "a calculated one from the Materials Project"}, "values": {"electron_mass_mₑ": 1.2, "electron_masses_by_direction_mₑ": {"along b": 0.42, "along c": 11, "along a": "over 50"}, "electron_density_of_states_mass_mₑ": 5.0, "effective_density_of_conduction_states_at_300_K_per_cm3": 2.8e+20, "distance_to_the_next_conduction_band_of_its_spin_eV": 0.9, "hole_mass_mₑ": 0.67, "hole_masses_by_direction_mₑ": {"along b": 0.23, "along c": 6.9, "along a": 29}, "hole_density_of_states_mass_mₑ": 2.7, "effective_density_of_valence_states_at_300_K_per_cm3": 1.1e+20, "distance_to_the_next_valence_band_of_its_spin_eV": 0.81}, "ground_state": {"method": "r²SCAN", "program": "dft", "energy_above_hull_meV_per_atom": 0, "magnetic_order": "antiferromagnetic"}, "notes_on_the_results": {"notes": ["Electrons: 0.42 mₑ along b, 10.7 along c and 130 along a, with a harmonic mean of 1.22. Their density-of-states mass, with all bands and valleys, is 5.01 mₑ. At the edge's own wavevector, the next band of its spin lies 2.13 eV higher. Among the states within 0.1 eV of the edge, that vertical distance falls to about 0.90 eV.", "The gap of these bands, 0.94 eV, is well under HSE06's, 2.52, but HSE06 can overstate the gaps of such compounds, so either may be the nearer.", "The magnetic cell is twice as large as the crystal's primitive cell. That folds the bands, so the next band can be the same one, brought from another wavevector.", "The remaining notes are on the crystal's structure and ground state.", "Without a U, the gap in r²SCAN of a compound with moments on an open d shell can be several times too narrow."]}, "run_times": {"this_property": ["r²SCAN single point with band energies, 5 runs (12 atoms, 200 k-points, spin-polarised): from 27 s (bands at 94 k-points) to 82 s (bands at 320 k-points) on 16 vCPUs, summing to 4.4 min.", "BoltzTraP2, band interpolation and Boltzmann transport (12 atoms, 6 bands, 624 irreducible k-points): 7 s on 4 vCPUs (AMD EPYC).", "Together these used 71 vCPU-minutes."]}}